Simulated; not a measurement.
{"series": "In adatoms on Si(100), with different endings", "what_changes": "the surface's ending", "about": "These values are gathered from the members' own records, and the series may have further members that aren't given here. A pair of members is compared in the methods that have both. The methods disagree on it if two put it in opposite orders, each by more than any stated margin, and it's otherwise too close to tell if one is within that margin. Signs are counted likewise. A percentage is null where the mean size is within the margin. Agreement between methods doesn't show that they're right.", "quantities": [{"quantity": "barrier for hopping, in the easiest direction, in eV", "methods_and_checks": ["Plane-wave PAW in the DFT code. Sites and paths were searched on a learned potential that was corrected to each member's first method, and were converged in every semilocal one, while any hybrid's values are single points. A barrier for hopping is the highest saddle on the lowest route that was found from the adatom's lowest site to a copy of it, less that site's energy. On flat faces, mostly of metals, r²SCAN+rVV10's barriers have a median error of 26% against 87 measurements, which misses our mark of 20%. Only 9 of them weren't on metals."], "members": [{"member": "Si(100)-(2×1), with one Cl on each dimer atom", "note": "Its own record lists a doubt.", "r²SCAN+rVV10": 0.346, "rev-vdW-DF2": 0.304, "PBEsol": 0.444, "HSE06": 0.279}, {"member": "Si(100)-(2×1), with one H on each dimer atom", "note": "Its own record lists a doubt. The search's lowest site opens no bond of the surface's caps. A separate start, with the atom inside one of the surface's bonds to H, ended with one Si–H bond open, 0.57 eV higher in r²SCAN+rVV10. That is only a local minimum, and other such structures, which can be far lower, weren't sought.", "r²SCAN+rVV10": 0.262, "rev-vdW-DF2": 0.289, "PBEsol": 0.262, "HSE06": 0.241}, {"member": "Si(100)-(2×1), with one OH and one H on each dimer, and every OH on the same side of the row", "note": "Its own record lists a doubt. The search's lowest site opens no bond of the surface's caps. A separate start, with the atom inside one of the surface's bonds to H, ended with one O–H bond open, 0.36 eV higher in r²SCAN+rVV10. That is only a local minimum, and other such structures, which can be far lower, weren't sought.", "r²SCAN+rVV10": 0.59, "rev-vdW-DF2": 0.576, "PBEsol": 0.411, "HSE06": 0.523}, {"member": "bare Si(100), with buckled dimers (p(2×2))", "note": "Its own record lists a doubt.", "r²SCAN+rVV10": 0.298, "PBEsol": 0.239, "HSE06": 0.308}], "agreement": {"margin": 0.02, "all methods": {"on_each_member's_sign": {"agree": 4, "disagree": 0}, "on_each_pair's_order": {"agree": 2, "disagree": 3, "too_close_to_tell": 1}}, "PBEsol against r²SCAN+rVV10": {"on_each_member's_sign": {"agree": 4, "disagree": 0}, "on_each_pair's_order": {"agree": 4, "disagree": 2}, "mean_difference": -0.035, "mean_absolute_difference_as_percent_of_the_mean_size": 22.5, "mean_absolute_difference_in_changes_between_members_as_percent_of_their_mean_size": 86.2}, "HSE06 against r²SCAN+rVV10": {"on_each_member's_sign": {"agree": 4, "disagree": 0}, "on_each_pair's_order": {"agree": 5, "disagree": 1}, "mean_difference": -0.0362, "mean_absolute_difference_as_percent_of_the_mean_size": 11.0, "mean_absolute_difference_in_changes_between_members_as_percent_of_their_mean_size": 26.8}, "rev-vdW-DF2 against r²SCAN+rVV10": {"on_each_member's_sign": {"agree": 3, "disagree": 0}, "on_each_pair's_order": {"agree": 2, "disagree": 0, "too_close_to_tell": 1}, "mean_difference": -0.00967, "mean_absolute_difference_as_percent_of_the_mean_size": 6.9, "mean_absolute_difference_in_changes_between_members_as_percent_of_their_mean_size": 21.0}}}, {"quantity": "barrier for hopping, in any other direction, in eV", "methods_and_checks": ["Plane-wave PAW in the DFT code. Sites and paths were searched on a learned potential that was corrected to each member's first method, and were converged in every semilocal one, while any hybrid's values are single points. A barrier for hopping is the highest saddle on the lowest route that was found from the adatom's lowest site to a copy of it, less that site's energy. On flat faces, mostly of metals, r²SCAN+rVV10's barriers have a median error of 26% against 87 measurements, which misses our mark of 20%. Only 9 of them weren't on metals."], "members": [{"member": "Si(100)-(2×1), with one Cl on each dimer atom", "note": "Its own record lists a doubt.", "r²SCAN+rVV10": 0.385, "rev-vdW-DF2": 0.344, "PBEsol": 0.444, "HSE06": 0.322}, {"member": "Si(100)-(2×1), with one H on each dimer atom", "note": "Its own record lists a doubt. The search's lowest site opens no bond of the surface's caps. A separate start, with the atom inside one of the surface's bonds to H, ended with one Si–H bond open, 0.57 eV higher in r²SCAN+rVV10. That is only a local minimum, and other such structures, which can be far lower, weren't sought.", "r²SCAN+rVV10": 0.338, "rev-vdW-DF2": 0.345, "PBEsol": 0.462, "HSE06": 0.268}, {"member": "Si(100)-(2×1), with one OH and one H on each dimer, and every OH on the same side of the row", "note": "Its own record lists a doubt. The search's lowest site opens no bond of the surface's caps. A separate start, with the atom inside one of the surface's bonds to H, ended with one O–H bond open, 0.36 eV higher in r²SCAN+rVV10. That is only a local minimum, and other such structures, which can be far lower, weren't sought.", "r²SCAN+rVV10": 0.631, "rev-vdW-DF2": 0.583, "PBEsol": 0.588, "HSE06": 0.597}, {"member": "bare Si(100), with buckled dimers (p(2×2))", "note": "Its own record lists a doubt.", "r²SCAN+rVV10": 0.336, "rev-vdW-DF2": 0.319, "PBEsol": 0.267, "HSE06": 0.308}], "agreement": {"margin": 0.02, "all methods": {"on_each_member's_sign": {"agree": 4, "disagree": 0}, "on_each_pair's_order": {"agree": 3, "disagree": 1, "too_close_to_tell": 2}}, "rev-vdW-DF2 against r²SCAN+rVV10": {"on_each_member's_sign": {"agree": 4, "disagree": 0}, "on_each_pair's_order": {"agree": 4, "disagree": 0, "too_close_to_tell": 2}, "mean_difference": -0.0248, "mean_absolute_difference_as_percent_of_the_mean_size": 6.7, "mean_absolute_difference_in_changes_between_members_as_percent_of_their_mean_size": 20.3}, "PBEsol against r²SCAN+rVV10": {"on_each_member's_sign": {"agree": 4, "disagree": 0}, "on_each_pair's_order": {"agree": 4, "disagree": 0, "too_close_to_tell": 2}, "mean_difference": 0.0177, "mean_absolute_difference_as_percent_of_the_mean_size": 17.5, "mean_absolute_difference_in_changes_between_members_as_percent_of_their_mean_size": 73.1}, "HSE06 against r²SCAN+rVV10": {"on_each_member's_sign": {"agree": 4, "disagree": 0}, "on_each_pair's_order": {"agree": 4, "disagree": 0, "too_close_to_tell": 2}, "mean_difference": -0.0488, "mean_absolute_difference_as_percent_of_the_mean_size": 11.5, "mean_absolute_difference_in_changes_between_members_as_percent_of_their_mean_size": 16.6}}}, {"quantity": "adsorption energy, in eV", "methods_and_checks": ["Plane-wave PAW in the DFT code. Sites and paths were searched on a learned potential that was corrected to each member's first method, and were converged in every semilocal one, while any hybrid's values are single points. An adsorption energy is from the clean slab and the free atom, and is negative where the atom binds. Against 26 measured adsorption energies of metal atoms, nearly all on metals, r²SCAN+rVV10's median error is 26% (0.53 eV; always guessing the measured median gives 15%), and it binds too strongly in 21. That misses our mark of 10%."], "members": [{"member": "Si(100)-(2×1), with one Cl on each dimer atom", "note": "Its own record lists a doubt.", "r²SCAN+rVV10": -1.721, "rev-vdW-DF2": -1.742, "PBEsol": -2.012, "HSE06+D3(BJ)": -1.805}, {"member": "Si(100)-(2×1), with one H on each dimer atom", "note": "Its own record lists a doubt. The search's lowest site opens no bond of the surface's caps. A separate start, with the atom inside one of the surface's bonds to H, ended with one Si–H bond open, 0.57 eV higher in r²SCAN+rVV10. That is only a local minimum, and other such structures, which can be far lower, weren't sought.", "r²SCAN+rVV10": -1.093, "rev-vdW-DF2": -1.104, "PBEsol": -1.447, "HSE06+D3(BJ)": -1.281}, {"member": "Si(100)-(2×1), with one OH and one H on each dimer, and every OH on the same side of the row", "note": "Its own record lists a doubt. The search's lowest site opens no bond of the surface's caps. A separate start, with the atom inside one of the surface's bonds to H, ended with one O–H bond open, 0.36 eV higher in r²SCAN+rVV10. That is only a local minimum, and other such structures, which can be far lower, weren't sought.", "r²SCAN+rVV10": -1.456, "rev-vdW-DF2": -1.444, "PBEsol": -1.722, "HSE06+D3(BJ)": -1.578}, {"member": "bare Si(100), with buckled dimers (p(2×2))", "note": "Its own record lists a doubt.", "r²SCAN+rVV10": -2.751, "rev-vdW-DF2": -2.584, "PBEsol": -2.889, "HSE06+D3(BJ)": -2.665}], "agreement": {"margin": 0.02, "all methods": {"on_each_member's_sign": {"agree": 4, "disagree": 0}, "on_each_pair's_order": {"agree": 6, "disagree": 0}}, "rev-vdW-DF2 against r²SCAN+rVV10": {"on_each_member's_sign": {"agree": 4, "disagree": 0}, "on_each_pair's_order": {"agree": 6, "disagree": 0}, "mean_difference": 0.0367, "mean_absolute_difference_as_percent_of_the_mean_size": 3.0, "mean_absolute_difference_in_changes_between_members_as_percent_of_their_mean_size": 11.2}, "PBEsol against r²SCAN+rVV10": {"on_each_member's_sign": {"agree": 4, "disagree": 0}, "on_each_pair's_order": {"agree": 6, "disagree": 0}, "mean_difference": -0.262, "mean_absolute_difference_as_percent_of_the_mean_size": 14.9, "mean_absolute_difference_in_changes_between_members_as_percent_of_their_mean_size": 12.8}, "HSE06+D3(BJ) against r²SCAN+rVV10": {"on_each_member's_sign": {"agree": 4, "disagree": 0}, "on_each_pair's_order": {"agree": 6, "disagree": 0}, "mean_difference": -0.077, "mean_absolute_difference_as_percent_of_the_mean_size": 6.8, "mean_absolute_difference_in_changes_between_members_as_percent_of_their_mean_size": 16.4}}}]}